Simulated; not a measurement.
{"formula": "ScIn(BO3)2", "space_group": "R-3", "property": "surface energy and band edges", "of": {"face": "(0 1 -1 2)", "termination": "half a plane of B2O2, with 2 O at 1.03 Å beneath it as cut"}, "method": {"name": "r²SCAN on a slab, with HSE06 for the band edges that are marked so", "program": "dft", "known_error": "In our tests on ten faces, ionisation energies were on average 0.4 eV off in HSE06 and 0.8 in r²SCAN, and up to 1.1 and 1.7 too low (MgO), and seven faces' affinities 0.3 and 0.4 eV off on average, and up to 0.9 and 1.2; the surface energy is untested."}, "notes": ["The band edges are the crystal's own, and leave out the face's states in the gap.", "The cut leaves half of one plane on each side, and a face that ends in a whole plane can have very different values.", "The cut breaks 7.1 B–O (1.38 Å) and 7.1 In–O (2.18 Å) bonds per nm², for the two new faces together.", "The slab is bare and stoichiometric. A learned potential (PET-OMat) chose its cut and starting positions, from which r²SCAN relaxed it, with its middle held. A reconstruction may have been missed.", "The remaining notes are on the crystal's structure and ground state.", "The gap in r²SCAN is typically 20 to 30% too narrow, by our tests."], "caution": "Some of these results are doubtful; see the notes after them.", "values": {"surface_energy_J_per_m2": 1.08, "ionisation_energy_eV": 8.19, "electron_affinity_eV": 3.35, "ionisation_energy_hse06_eV": 9.06, "electron_affinity_hse06_eV": 3.08, "gap_at_face_eV": 3.76, "filled_surface_states_above_valence_top_eV": 0.24, "empty_surface_states_below_conduction_bottom_eV": 0.84, "tensile_surface_stress_averaged_over_directions_N_per_m": 1.1, "outer_atoms_move_out_from_slab_middle_A": {"O": -0.24, "B": -0.62}}, "structure": {"cell": {"a": 4.804, "c": 15.387}, "sites": [["Sc", "3a", 0, 0, 0], ["In", "3b", 0, 0, 0.5], ["B", "6c", 0, 0, 0.2503], ["O", "18f", 0.0084, 0.2907, 0.7493]], "relaxed_in": "r²SCAN", "starting_structure": "a calculated one, made by putting other elements into a structure from the Materials Project or the Crystallography Open Database and relaxing it with the learned potential PET-OMat", "slab": {"atoms": 50, "thickness_A": 18.3, "surface_cell": {"a": 4.8, "b": 5.83, "gamma": 90.0}}}, "ground_state": {"method": "r²SCAN", "program": "dft", "energy_above_hull_meV_per_atom": 0, "magnetic_order": "none"}, "notes_on_the_results": {"notes": ["Relaxing forms new B–O bonds of 1.42 Å in place of severed ones.", "It moves O atoms by up to 1.1 Å, so the values are of a face that has rearranged, and may no longer end as it was cut.", "Another cut of this face gives 1.08 J/m²."]}, "run_times": {"this_property": ["The learned potential PET-OMat, first guess at the structure, which DFT may not use (10 atoms): 9 s on 4 vCPUs (AMD EPYC).", "The learned potential PET-OMat, screening and relaxations of candidate slabs, 3 runs (at most 128 atoms): from 1.8 min (1 face) to 12 min (14 faces) on 16 vCPUs (AMD EPYC), summing to 18 min.", "r²SCAN relaxation in a fixed cell, 10 runs (cell with vacuum): from 19 s (30 atoms, 12 k-points, 7 steps) to 2.1 min (180 atoms, 4 k-points, 5 steps) on 16 vCPUs (Intel Xeon), summing to 6.7 min.", "r²SCAN single point, 11 runs (cell with vacuum): from 14 s (30 atoms, 20 k-points) to 1.8 min (180 atoms, 6 k-points) on 16 vCPUs (Intel Xeon), summing to 7.1 min.", "r²SCAN single point, 7 runs: from 12 s (10 atoms, 135 k-points) to 64 s (40 atoms, 6 k-points, cell with vacuum) on 4 vCPUs (Intel Xeon), summing to 4.3 min.", "r²SCAN single point with band energies, 5 runs (cell with vacuum): from 45 s (50 atoms, 20 k-points, bands at 38 k-points) to 7.0 min (180 atoms, 6 k-points, bands at 14 k-points) on 16 vCPUs (Intel Xeon), summing to 10 min.", "r²SCAN single point with band energies, 2 runs (10 atoms, bands at 1 k-point): 5 s (4×4×4 k-mesh) and 5 s (81 k-points) on 4 vCPUs (Intel Xeon).", "HSE06 single point with band energies (10 atoms, 4×4×4 k-mesh, bands at 1 k-point): 11 s on 16 vCPUs (AMD EPYC).", "HSE06 single point, 5 runs (cell with vacuum): from 50 s (30 atoms, 9 k-points) to 6.3 min (120 atoms, 4 k-points) on 16 vCPUs (Intel Xeon), summing to 10 min.", "Together these used 14 vCPU-hours.", "These runs were for 5 cuts of its faces together."]}}